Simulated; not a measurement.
{"formula": "Zn7V3O12(SO4)(OH)3", "space_group": "P6_3mc", "property": "relaxed structure and formation energy", "method": {"name": "r²SCAN", "program": "dft", "known_error": "On oxides and halides in our tests, it missed measured formation enthalpies by 0.07 eV per atom and volumes by 1% on average. Its competing phases and elements may have used any of our builds. Put on one zero, their energies agreed within 0.13 meV per atom in nine of ten, but about one magnetic run in fifty ended in another state."}, "notes": ["A learned potential took the relaxation's first steps, and DFT finished it. No distortion of lower symmetry was looked for, except any that an order of spins or orbitals brings, so the crystal may be unstable against one.", "The hull is built from a list of measured and predicted phases of these elements, in the same method. Most of those were relaxed by a learned potential and then loosely by DFT, which in a few left the potential's cell as it was.", "In our tests the cohesive energies of 22 transition metals missed by 0.4 eV per atom on average, and a compound carries its elements' errors in proportion.", "A label such as Zn1 counts that element's sites, in the structure's order.", "Our list of phases has no other structure of this formula, so none was compared.", "In our tests on thirteen oxides of pentavalent V, the gap in r²SCAN was from 13% narrower than the measured one to 30% wider, and more often wider."], "values": {"formation_energy_eV_per_atom": -1.869, "energy_above_hull_meV_per_atom": 0, "cohesive_energy_eV_per_atom": 4.54, "band_gap_eV": 3.01, "gap_is_direct": false, "least_direct_gap_eV": 3.03, "density_g_per_cm3": 4.34, "volume_Å3_per_atom": 11.0, "magnetic_order": "none", "dimensions_of_bonding": 3, "is_polar": true, "nearest_neighbours_Å": {"H–O": 0.97, "S–O": 1.45, "V–O": 1.71, "Zn–O": 2.01}, "neighbours": {"Zn1": "6 O at 2.09 Å and 2 Zn at 2.58 Å [ZnO₆ octahedron, angles 86 to 94°]", "Zn2": "6 O at 2.01 to 2.35 Å [ZnO₆ octahedron, uneven bonds, angles 80 to 100°]", "V": "4 O (3 at 1.71 and 1 at 1.74 Å) [VO₄ tetrahedron, angles 104 to 114°]", "H": "1 O at 0.97 Å, facing 1 O at 2.31 Å (O–H···O 158°)", "S": "4 O (1 at 1.45 and 3 at 1.49 Å)", "O1": "1 S at 1.45 Å", "O2, O3 and O6": "1 V at 1.71 to 1.74 Å and 2 Zn at 2.01 to 2.09 Å", "O4": "1 S at 1.49 Å and 2 Zn at 2.15 Å", "O5": "1 H at 0.97 Å and 4 Zn (2 at 2.09 and 2 at 2.35 Å, the nearest two 88° apart)"}, "shortest_distances_of_other_pairs_Å": {"Zn–V": 3.25}, "lowest_mixture_of_other_formulas": [{"formula": "Zn2VO4(OH)", "space_group": "Pnma", "share_of_atoms": 0.545, "formation_energy_eV_per_atom": -1.927, "structure_is_from": "the Materials Project"}, {"formula": "Zn3(SO4)2(OH)2", "space_group": "P4_32_12", "share_of_atoms": 0.258, "formation_energy_eV_per_atom": -1.506, "structure_is_by_analogy": true}, {"formula": "Zn3V2O8", "space_group": "Cmce", "share_of_atoms": 0.197, "formation_energy_eV_per_atom": -2.151, "structure_is_from": "the Materials Project"}], "energy_above_that_mixture_meV_per_atom": -6}, "structure": {"cell": {"a": 12.736, "c": 5.167}, "sites": [["Zn", "2a", 0, 0, 0], ["Zn", "12d", 0.0791, 0.4254, 0.1825], ["V", "6c", 0.151, 0.849, 0.7075], ["H", "6c", 0.4362, 0.5638, 0.7956], ["S", "2b", "1/3", "2/3", 0.4263], ["O", "2b", "1/3", "2/3", 0.7067], ["O", "6c", 0.0743, 0.9257, 0.7498], ["O", "6c", 0.1916, 0.8084, 0.9961], ["O", "6c", 0.3965, 0.6035, 0.3221], ["O", "6c", 0.473, 0.527, 0.8981], ["O", "12d", 0.0674, 0.3468, 0.5277]], "relaxed_in": "r²SCAN", "before_relaxation": {"source": "a calculated one from the Materials Project", "space_group": "P6_3mc", "cell": {"a": 12.967, "c": 5.274}, "sites": [["Zn", "2a", 0, 0, 0], ["Zn", "12d", 0.0792, 0.4246, 0.1821], ["V", "6c", 0.1509, 0.8491, 0.7052], ["H", "6c", 0.4329, 0.5671, 0.8161], ["S", "2b", "1/3", "2/3", 0.4246], ["O", "2b", "1/3", "2/3", 0.7023], ["O", "6c", 0.0741, 0.9259, 0.7488], ["O", "6c", 0.1915, 0.8085, 0.9934], ["O", "6c", 0.3959, 0.6041, 0.3223], ["O", "6c", 0.4709, 0.5291, 0.9085], ["O", "12d", 0.0672, 0.3469, 0.5247]]}}, "notes_on_the_results": {"notes": ["Through its 6 O, Zn1 shares faces with 2 Zn, and corners with 6 V. Through its 6 O, Zn2 shares a face with 1 Zn, edges with 2 Zn, and corners with 3 Zn (Zn–O–Zn 116 to 148°), 3 V and 1 S. Through its 4 O, V shares corners with 8 Zn. Through its 4 O, S shares corners with 6 Zn.", "The formation energy is relative to hcp Zn, bcc V, H₂ molecules, orthorhombic S₈ and O₂ molecules.", "The relaxed crystal is itself among the listed phases, one from the Materials Project, and the Materials Project or the COD lists a sample in its space group.", "No moments survive from a start with parallel spins.", "The band gap is indirect, from Γ to K. The least direct gap lies at Γ."]}, "run_times": {"relaxation_and_ground_state": ["The learned potential PET-OMat, first guess at the structure, which DFT may not use (66 atoms): 14 s on 4 vCPUs (AMD EPYC).", "r²SCAN single point, 2 runs (66 atoms): 23 s (20 k-points, spin-polarised) and 24 s (63 k-points) on 16 vCPUs (AMD EPYC).", "r²SCAN relaxation (66 atoms, 20 k-points, 8 steps): 26 s on 16 vCPUs (AMD EPYC).", "r²SCAN single point with band energies, 2 runs (66 atoms, 20 k-points): 20 s (bands at 12 k-points) and 47 s (bands at 29 k-points) on 16 vCPUs (AMD EPYC).", "Together these used 38 vCPU-minutes."]}}